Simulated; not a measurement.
{"formula": "Sm3Si2O8Cl", "space_group": "Pnma", "property": "band gap", "method": {"name": "HSE06, without phonons or spin–orbit coupling", "program": "our DFT code"}, "notes": ["Real 4f levels can lie within the gap, and absorb light below it.", "Coordinates of k are in the reciprocal axes of the conventional cell.", "The remaining notes are on the crystal's structure and ground state.", "Sm is calculated as trivalent, with its 4f electrons held in the core, so their moment and levels are left out. Its PAW file is pslibrary's, regenerated with an added f projector that was set by agreement with VASP.", "Sm's empty 4f level may really lie below the conduction band, and narrow the gap."], "caution": "The crystal's structure or ground state is in some doubt; see the notes after the results.", "values": {"band_gap_eV": 6.08, "gap_type": "indirect", "valence_top_at": "zone-boundary point k = (0, 0.5, 0.5)", "conduction_bottom_at": "Γ", "least_direct_gap_eV": 6.22, "least_direct_gap_at": "zone-boundary point k = (0, 0.5, 0.5)"}, "structure": {"cell": {"a": 7.027, "b": 18.021, "c": 6.262}, "sites": [["Sm", "4c", 0.1998, 0.25, 0.117], ["Sm", "8d", 0.0185, 0.5912, 0.3735], ["Si", "8d", 0.0275, 0.5999, 0.8783], ["O", "8d", 0.0141, 0.5309, 0.7145], ["O", "8d", 0.039, 0.6745, 0.7232], ["O", "8d", 0.1591, 0.1184, 0.9712], ["O", "8d", 0.1989, 0.5953, 0.0491], ["Cl", "4c", 0.4484, 0.25, 0.7584]], "relaxed_in": "r²SCAN", "starting_structure": "a measured one from the Crystallography Open Database"}, "ground_state": {"method": "r²SCAN", "program": "our DFT code", "energy_above_hull_meV_per_atom": 0, "band_gap_eV": 5.0, "magnetic_order_without_4f_moments": "none"}, "notes_on_the_results": {"notes": ["The remaining notes are on the crystal's structure and ground state.", "Learned potentials relaxed some other structures of this formula and put them higher, and DFT didn't calculate them, so one may still be lower."], "on_the_method": {"known_error": "In our tests on 19 crystals other than halides to which it gave over 6 eV, HSE06 missed the measured gap, mostly an edge of absorption, by 0.65 eV on average, and was usually too narrow."}}, "run_times": {"this_property": ["Our DFT code, HSE06 single point with band energies (56 atoms, 9 k-points, bands at 7 k-points): 14 min on 32 vCPUs (AMD EPYC)."]}}